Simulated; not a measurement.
{"formula": "In10RhS10", "space_group": "Pbam", "property": "magnetic ground state among collinear orders", "method": {"name": "r²SCAN+rVV10", "program": "dft", "known_error": "On metals with no moment on V to Ni or in an f shell in our tests, it told rightly whether a magnet has a net moment or is an antiferromagnet in 4 of 7, gave moments to 7 of 18 that have no magnetic order, and made weak magnets' moments several times too large. Its competing phases and elements may have used any of our builds. Put on one zero, their energies agreed within 0.13 meV per atom in nine of ten, but about one magnetic run in fifty ended in another state."}, "notes": ["The moments are spins alone, and a site's is that within a sphere whose radius is about 0.4 of its atom's shortest bond.", "A label such as In1 counts that element's sites, in the structure's order.", "The polarisation is averaged over about 0.1 eV.", "r²SCAN+rVV10 can give a metal moments that are too large, or that the real one lacks, and can choose the wrong order."], "caution": "Some of these results are doubtful; see the notes after them.", "values": {"magnetic_order": "ferromagnetic", "kind_of_order_is_decided_in_this_method": false, "net_moment_μB_per_formula_unit": 0.98, "magnetisation_T": 0.022, "site_moments_μB": {"In1": 0.08, "S1": 0.03, "S4": 0.03}, "spin_polarisation_at_fermi_level_percent": 39, "list_of_orders": [{"order": "parallel spins", "energy_meV_per_magnetic_atom": 0}, {"order": "no moments", "energy_meV_per_magnetic_atom": 33}]}, "structure": {"cell": {"a": 11.362, "b": 11.862, "c": 7.585}, "sites": [["In", "4e", 0, 0, 0.2227], ["In", "4g", 0.1464, 0.3368, 0], ["In", "4h", 0.137, 0.277, 0.5], ["In", "8i", 0.1255, 0.5827, 0.2495], ["Rh", "2c", 0, 0.5, 0], ["S", "4g", 0.1169, 0.882, 0], ["S", "4h", 0.0802, 0.7234, 0.5], ["S", "4h", 0.2286, 0.4603, 0.5], ["S", "8i", 0.1625, 0.1681, 0.2259]], "relaxed_in": "r²SCAN+rVV10", "starting_structure": "a calculated one from the Open Quantum Materials Database"}, "ground_state": {"method": "r²SCAN+rVV10", "program": "dft", "energy_above_hull_meV_per_atom": 66}, "notes_on_the_results": {"notes": ["By their coarse meshes of k-points, the list's energies can be several meV off.", "The magnetic order is undecided, since a rougher run with opposed spins, which are slight within the atomic spheres, ended near or below parallel spins and wasn't followed up. The values are for the lowest of the other states.", "No state is clearly lower than this one, of those found from seven collinear starts. The list's distances and energies, per magnetic atom, are from rougher runs with fewer k-points, on the structure relaxed from parallel spins. With the full k-points, and relaxed only where that promised a gain, the best other state lies 33 meV per magnetic atom higher. Most of the moment lies outside the spheres of the atoms that count as magnetic, so these energies aren't couplings between those atoms' spins. One rougher run, whose opposed spins are slight within the atomic spheres, ended 2.8 meV per magnetic atom above parallel spins, and isn't counted among the other states. So parallel spins may lead by less or not at all. The atoms that count as magnetic here are 1/5 of the In."]}}